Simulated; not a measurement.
{"molecule": "NbF4(NHtBu)", "what": "How (tert-butylamido)tetrafluoroniobium ionises, takes up an electron and breaks into ions, in the gas", "formula": "C4H10F4NNb", "ligands": {"NHtBu": "tert-butylamido"}, "about": "Each species is calculated as one molecule in vacuum, in its lowest form found. Molecules are chosen to fill series, and some have never been made.", "series": ["The ions of NbF4X, in the gas", "Ions by the loss of F from NbF4X, in the gas", "Ions by the loss of X from NbF4X, in the gas"], "method": {"program": "PySCF 2.15.1, with density fitting. Our own code converges most of its orbitals, by direct minimisation, moves the atoms, and does some of its sums in a faster order.", "structures": "Relaxed in ωB97X-D3(BJ) and def2-TZVP (def2-SVP on C and H past 12 atoms), with core potentials beyond Kr, and with diffuse s and p functions for an anion. Differences of its forces gave the harmonic vibrations. Hirshfeld's charges and spins rest on spherical, spin-restricted Hartree–Fock atoms in their ground configurations, with fractional fillings.", "search": "A neutral's shapes, conformers and spins were searched with the learned potential OrbMol-v2, and then with DFT. Each ion was relaxed in its likely spins, first in def2-SVP, from the neutral's structure, from forms that the potential proposed and, with up to 8 atoms, from stretched and bent ones. It's the lowest form that any start reached, even if its bonds changed. Other isomers weren't searched for, and may lie lower.", "energies": "Differences of single points on those structures, with all electrons and scalar relativity (X2C), in x2c-TZVPPall with diffuse s, p and d functions (on H, x2c-TZVPall with a diffuse s). Each electronic state is the lowest found in ωB97X-D3(BJ), and the other methods start from it. Open shells are unrestricted, and so is a singlet where that was found to lower it. The main method is ωB97M-V, whose VV10 term is added after convergence, and B2GP-PLYP is a double hybrid. Each species has the spin that is lowest in ωB97M-V, unless all three other functionals put another lower. PBE0, and r²SCAN more so, tend to spread a hole or an extra electron too widely, which makes such ions too stable. An anion counts only if it holds its electron, in ωB97M-V and at its own structure, since the energy of one that doesn't depends on the basis.", "shared_terms": "Every method's value includes the same spin–orbit shift, from two-component X2C with Boettger's screening, in a split-valence basis, with 30% exact and 70% non-collinear Slater exchange, whose spin part is scaled where a transition metal's spin would otherwise change. In tests that scaling itself lowered a state by up to 0.14 eV (2% of an ionisation energy), and which states had it isn't recorded. The shift can also miss much of a degenerate level's lowering, which matters most in small radicals of heavy metals. Adiabatic values and thresholds are for 0 K, with the same unscaled zero-point energies. Vertical ones have none. An affinity is positive where the anion lies below the neutral.", "neutrals_whose_search_was_refined_in_PBE0-D3(BJ)_in_dft": ["NbF4(NHtBu)", "NbF4", "NHtBu"]}, "checks_against_measurements": ["On 24 measured vertical ionisation energies of transition metals' compounds (d⁰ and d¹⁰ halides and oxides, metallocenes and two carbonyls), ωB97M-V is off by a mean of 0.22 eV (2.3%), which passes the limit of 5% that was set beforehand, as do its trends. It had no case like this one, so this counts as unchecked.", "On 23 measured adiabatic ionisation energies of transition metals' compounds (small oxides, carbonyls, Cp compounds and three monofluorides), ωB97M-V is off by a mean of 0.22 eV (2.9%), which passes the limit of 5% that was set beforehand, as do its trends. It had no case like this one, so this counts as unchecked.", "On 36 measured adiabatic electron affinities of transition metals' compounds (mostly oxides and carbonyls, with only two halides), ωB97M-V is off by a mean of 0.20 eV (9.8%), which passes the limit of 12% that was set beforehand, as do its trends. It had no case like this one, so this counts as unchecked.", "On 14 measured vertical detachment energies (two thirds of them of metal halides' closed-shell anions), ωB97M-V is off by a mean of 0.13 eV (2.7%), but that is too few to judge. It gave no value for 1 more. Its mean signed error is -2.0%, and its largest is 0.22 eV. Its differences between related molecules are 17% off, and 5 of the 5 that are clearly not zero have the right sign. The other methods' mean errors are PBE0-D3(BJ) 11.1% on 14, r²SCAN-D4 15.0% on 14, B2GP-PLYP-D3(BJ) 5.4% on 14, CCSD(T) 1.2% on 14.", "On 16 measured thresholds of dissociative ionisation (of halomethanes, three hydrides and three carbonyls), ωB97M-V is off by a mean of 0.25 eV (2.1%), which passes the limit of 3% that was set beforehand, as do its trends. It had no case like this one, so this counts as unchecked.", "Vertical affinities and the other thresholds have no check of their own."], "check_of_the_search": "120 of these molecules, of up to 25 atoms, were drawn at random and calculated again from other starts, with twice the search. Of 63 main-group ones, 59 kept their ionisation energies and adiabatic affinity within 0.05 eV (about 0.5% of an ionisation energy), and in 1 a value changed by over 0.2 eV or only one search found the ion. Of 57 with a transition metal, 54 kept their ionisation energies and adiabatic affinity within 0.05 eV (about 0.5% of an ionisation energy), and in none a value changed by over 0.2 eV or only one search found the ion.", "check_in_a_second_code": "Psi4 1.11 repeated ωB97M-V's single points for 56 small molecules drawn at random, from its own first guess and with no search for the electronic state. Of 99 adiabatic ionisation energies and affinities, 88 agree within 0.02 eV (about 0.2% of an ionisation energy, or 1% of an affinity), and 9 differ by over 0.1 eV. In 8 of those Psi4's total energies are the higher, as they would be if it stopped in a higher state. The median difference is 0.3 meV. ", "ionisation": {"vertical_ionisation_energy": {"eV": {"ωB97M-V": 10.11, "PBE0-D3(BJ)": 9.91, "r²SCAN-D4": 9.73, "B2GP-PLYP-D3(BJ)": 10.16}, "agreement": "They agree on its sign, and span 0.43 eV (4% of ωB97M-V's).", "of_which_eV": {"spin–orbit": 0.0}}, "adiabatic_ionisation_energy": {"eV": {"ωB97M-V": 9.01, "PBE0-D3(BJ)": 8.87, "r²SCAN-D4": 8.77, "B2GP-PLYP-D3(BJ)": 9.08}, "agreement": "They agree on its sign, and span 0.31 eV (3% of ωB97M-V's).", "of_which_eV": {"zero-point": -0.01, "spin–orbit": 0.0}}, "the_ion's_relaxation_from_the_neutral's_structure_in_ωB97M-V_eV": -1.09, "the_orbital_that_is_emptied_in_ωB97M-V": {"percent_on": {"N 2p": 63, "C 2p": 16, "Nb 4d": 9, "F 2p": 6}, "rms_radius_Å": 1.7, "without_that_electron_it_is_a": "doublet"}}, "attachment": {"vertical_electron_affinity": {"eV": {"ωB97M-V": 1.15, "PBE0-D3(BJ)": 1.07, "r²SCAN-D4": 0.84, "B2GP-PLYP-D3(BJ)": 1.0}, "agreement": "They agree on its sign, and span 0.31 eV (27% of ωB97M-V's).", "of_which_eV": {"spin–orbit": 0.0}}, "adiabatic_electron_affinity": {"eV": {"ωB97M-V": 1.75, "PBE0-D3(BJ)": 1.61, "r²SCAN-D4": 1.42, "B2GP-PLYP-D3(BJ)": 1.6}, "agreement": "They agree on its sign, and span 0.33 eV (19% of ωB97M-V's).", "of_which_eV": {"zero-point": 0.05, "spin–orbit": 0.0}}, "anion's_vertical_detachment_energy": {"eV": {"ωB97M-V": 2.29, "PBE0-D3(BJ)": 2.16, "r²SCAN-D4": 1.84, "B2GP-PLYP-D3(BJ)": 2.08}, "agreement": "They agree on its sign, and span 0.45 eV (20% of ωB97M-V's).", "of_which_eV": {"spin–orbit": 0.0}}, "the_ion's_relaxation_from_the_neutral's_structure_in_ωB97M-V_eV": -0.55, "the_extra_electron's_orbital_in_the_relaxed_anion_in_ωB97M-V": {"percent_on": {"Nb 4d": 74, "F 2p": 14, "beyond the free atoms' filled and partly filled shells": 8}, "rms_radius_Å": 1.4, "without_that_electron_it_is_a": "singlet"}}, "breaking": {"a_threshold_is": "The least energy that an electron has to bring, for two parts at rest in their lowest forms. An ion can appear later than that, since no barrier or rate of breaking is calculated, and attachment happens only at the molecule's resonances, which aren't calculated either. A negative threshold means that the step gives out energy. To break a bond into neutrals or an ion pair, an electron usually has to excite the molecule first, which can take several eV more than the energy given. Only the breaks that are listed were calculated, and another, such as one within a ligand or the loss of H2 or HX, may need less.", "breaks": [{"parts": [{"species": "NbF3(NHtBu)", "name": "(tert-butylamido)trifluoroniobium", "spins": {"NbF3(NHtBu)": "doublet"}, "notes": ["Its ions weren't calculated here."]}, {"species": "F", "name": "fluorine atom", "spins": {"F": "doublet", "F⁺": "triplet", "F⁻": "singlet"}, "in_ωB97M-V_eV": {"adiabatic ionisation energy": 17.43, "adiabatic electron affinity": 3.34}}], "thresholds": [{"bond dissociation energy at 0 K": "NbF4(NHtBu) → NbF3(NHtBu) + F", "eV": {"ωB97M-V": 5.19, "PBE0-D3(BJ)": 5.1, "r²SCAN-D4": 5.44, "B2GP-PLYP-D3(BJ)": 5.28}, "agreement": "They agree on its sign, and span 0.34 eV (7% of ωB97M-V's).", "of_which_eV": {"zero-point": -0.09, "spin–orbit": 0.0}}, {"dissociative ionisation": "e⁻ + NbF4(NHtBu) → NbF3(NHtBu) + F⁺ + 2 e⁻", "eV": {"ωB97M-V": 22.62, "PBE0-D3(BJ)": 22.53, "r²SCAN-D4": 22.96, "B2GP-PLYP-D3(BJ)": 22.65}, "agreement": "They agree on its sign, and span 0.43 eV (2% of ωB97M-V's).", "of_which_eV": {"zero-point": -0.09, "spin–orbit": 0.0}, "dissociation_energy_of_NbF4(NHtBu)⁺_into_these_in_ωB97M-V_eV": 13.62}, {"dissociative attachment": "e⁻ + NbF4(NHtBu) → NbF3(NHtBu) + F⁻", "eV": {"ωB97M-V": 1.86, "PBE0-D3(BJ)": 1.88, "r²SCAN-D4": 2.15, "B2GP-PLYP-D3(BJ)": 1.93}, "agreement": "They agree on its sign, and span 0.29 eV (16% of ωB97M-V's).", "of_which_eV": {"zero-point": -0.09, "spin–orbit": 0.0}, "dissociation_energy_of_NbF4(NHtBu)⁻_into_these_in_ωB97M-V_eV": 3.61}]}, {"parts": [{"species": "NbF4", "name": "niobium tetrafluoride", "spins": {"NbF4": "doublet", "NbF4⁺": "singlet", "NbF4⁻": "singlet"}, "in_ωB97M-V_eV": {"adiabatic ionisation energy": 8.25, "adiabatic electron affinity": 1.66}}, {"species": "NHtBu", "name": "tert-butylaminyl radical", "spins": {"NHtBu": "doublet", "NHtBu⁺": "singlet", "NHtBu⁻": "singlet"}, "in_ωB97M-V_eV": {"adiabatic ionisation energy, to NHtBu⁺ (rearranged)": 4.91, "adiabatic electron affinity": 0.74}, "notes": ["NHtBu⁺ has 1 stretched or broken C–C bond (2.46 Å) and 1 new C–N contact at a bonding distance (1.47 Å).", "In the search's def2-SVP, the lowest form with the neutral's bonds is a triplet 4.4 eV higher, which may not be a minimum."]}], "thresholds": [{"bond dissociation energy at 0 K": "NbF4(NHtBu) → NbF4 + NHtBu", "eV": {"ωB97M-V": 3.27, "PBE0-D3(BJ)": 3.23, "r²SCAN-D4": 3.32, "B2GP-PLYP-D3(BJ)": 3.48}, "agreement": "They agree on its sign, and span 0.25 eV (8% of ωB97M-V's).", "of_which_eV": {"zero-point": -0.13, "spin–orbit": 0.0}}, {"dissociative ionisation": "e⁻ + NbF4(NHtBu) → NbF4⁺ + NHtBu + 2 e⁻", "eV": {"ωB97M-V": 11.52, "PBE0-D3(BJ)": 11.42, "r²SCAN-D4": 11.32, "B2GP-PLYP-D3(BJ)": 11.64}, "agreement": "They agree on its sign, and span 0.32 eV (3% of ωB97M-V's).", "of_which_eV": {"zero-point": -0.09, "spin–orbit": 0.0}, "dissociation_energy_of_NbF4(NHtBu)⁺_into_these_in_ωB97M-V_eV": 2.52}, {"dissociative ionisation": "e⁻ + NbF4(NHtBu) → NbF4 + NHtBu⁺ (rearranged) + 2 e⁻", "eV": {"ωB97M-V": 8.18, "PBE0-D3(BJ)": 8.17, "r²SCAN-D4": 8.36, "B2GP-PLYP-D3(BJ)": 8.39}, "agreement": "They agree on its sign, and span 0.22 eV (3% of ωB97M-V's).", "of_which_eV": {"zero-point": -0.02, "spin–orbit": 0.0}, "dissociation_energy_of_NbF4(NHtBu)⁺_into_these_in_ωB97M-V_eV": -0.83}, {"dissociative attachment": "e⁻ + NbF4(NHtBu) → NbF4⁻ + NHtBu", "eV": {"ωB97M-V": 1.61, "PBE0-D3(BJ)": 1.86, "r²SCAN-D4": 1.99, "B2GP-PLYP-D3(BJ)": 1.89}, "agreement": "They agree on its sign, and span 0.38 eV (24% of ωB97M-V's).", "of_which_eV": {"zero-point": -0.16, "spin–orbit": -0.01}, "dissociation_energy_of_NbF4(NHtBu)⁻_into_these_in_ωB97M-V_eV": 3.36}, {"dissociative attachment": "e⁻ + NbF4(NHtBu) → NbF4 + NHtBu⁻", "eV": {"ωB97M-V": 2.53, "PBE0-D3(BJ)": 2.62, "r²SCAN-D4": 2.69, "B2GP-PLYP-D3(BJ)": 2.75}, "agreement": "They agree on its sign, and span 0.22 eV (9% of ωB97M-V's).", "of_which_eV": {"zero-point": -0.19, "spin–orbit": 0.0}, "dissociation_energy_of_NbF4(NHtBu)⁻_into_these_in_ωB97M-V_eV": 4.29}, {"ion pair": "e⁻ + NbF4(NHtBu) → NbF4⁻ + NHtBu⁺ (rearranged) + e⁻", "eV": {"ωB97M-V": 6.52, "PBE0-D3(BJ)": 6.81, "r²SCAN-D4": 7.03, "B2GP-PLYP-D3(BJ)": 6.81}, "agreement": "They agree on its sign, and span 0.51 eV (8% of ωB97M-V's).", "of_which_eV": {"zero-point": -0.05, "spin–orbit": -0.01}}]}], "notes": ["Some or all of the channels that give an ion of NbF3(NHtBu) are missing here, and they may need much less than those given.", "In ωB97M-V the form found of NbF4(NHtBu)⁺ lies 0.83 eV above NbF4 and NHtBu⁺ (rearranged), so it's at best metastable, and a loose complex of those would be lower."]}, "structures": [{"species": "NbF4(NHtBu)", "spin": "singlet", "in_ωB97X-D3(BJ)": {"parts": [{"part": "Nb", "count": 1, "Hirshfeld_charge_e": 1.05}, {"part": "F", "count": 2, "distances_Å": {"Nb–F": 1.864}, "Hirshfeld_charge_e": -0.26}, {"part": "F", "count": 1, "distances_Å": {"Nb–F": 1.88}, "Hirshfeld_charge_e": -0.27}, {"part": "F", "count": 1, "distances_Å": {"Nb–F": 1.877}, "Hirshfeld_charge_e": -0.25}, {"part": "NHtBu", "count": 1, "distances_Å": {"Nb–N": 1.92}, "Hirshfeld_charge_e": -0.02}], "angles_degrees": {"F–Nb–F": [90, 91, 127, 179], "F–Nb–N": [89, 92, 116, 117]}, "zero_point_energy_eV": 4.029, "atoms_Å": "Nb 0.000 0.000 0.000; F 1.844 0.208 0.174; F -1.118 -1.039 1.070; F -0.290 1.464 1.144; F 0.279 -1.471 -1.131; C -1.727 2.080 -3.394; C -1.068 0.800 -2.866; C 0.279 0.581 -3.564; C -2.000 -0.397 -3.082; N -0.841 0.998 -1.407; H -1.075 2.953 -3.234; H -2.693 2.261 -2.894; H -1.917 1.991 -4.475; H 0.771 -0.332 -3.200; H 0.130 0.477 -4.651; H 0.949 1.437 -3.386; H -2.201 -0.532 -4.157; H -1.548 -1.323 -2.700; H -2.960 -0.236 -2.568; H -1.199 1.888 -1.074"}}, {"species": "NbF4(NHtBu)⁺", "spin": "doublet", "⟨S²⟩_in_ωB97M-V": 0.75, "starts_relaxed": {"by the learned potential": 26, "by DFT": 3}, "in_ωB97X-D3(BJ)": {"parts": [{"part": "Nb", "count": 1, "Hirshfeld_charge_e": 1.24, "Hirshfeld_spin": 0.03}, {"part": "F", "count": 4, "distances_Å": {"Nb–F": 1.81}, "Hirshfeld_charge_e": -0.16, "Hirshfeld_spin": 0.01}, {"part": "NHtBu", "count": 1, "distances_Å": {"Nb–N": 2.242}, "Hirshfeld_charge_e": 0.42, "Hirshfeld_spin": 0.94}], "angles_degrees": {"F–Nb–F": [95, 96, 98, 118, 119], "F–Nb–N": [81, 84, 86, 176]}, "zero_point_energy_eV": 4.017, "atoms_Å": "Nb 0.000 0.000 0.000; F 1.314 1.051 -0.667; F 0.969 -0.783 1.323; F -1.221 0.756 1.108; F -0.422 -1.536 -0.868; C -1.643 2.332 -3.514; C -1.298 0.932 -2.972; C 0.055 0.440 -3.486; C -2.433 -0.071 -3.348; N -1.322 0.971 -1.528; H -0.877 3.066 -3.222; H -2.626 2.673 -3.154; H -1.679 2.290 -4.612; H 0.299 -0.565 -3.108; H 0.023 0.367 -4.583; H 0.861 1.141 -3.223; H -2.476 -0.113 -4.447; H -2.220 -1.078 -2.964; H -3.412 0.266 -2.976; H -2.142 1.490 -1.197"}}, {"species": "NbF4(NHtBu)⁻", "spin": "doublet", "⟨S²⟩_in_ωB97M-V": 0.75, "starts_relaxed": {"by the learned potential": 26, "by DFT": 3}, "in_ωB97X-D3(BJ)": {"parts": [{"part": "Nb", "count": 1, "Hirshfeld_charge_e": 0.76, "Hirshfeld_spin": 0.82}, {"part": "F", "count": 2, "distances_Å": {"Nb–F": 1.917}, "Hirshfeld_charge_e": -0.34, "Hirshfeld_spin": 0.01}, {"part": "F", "count": 1, "distances_Å": {"Nb–F": 1.996}, "Hirshfeld_charge_e": -0.4, "Hirshfeld_spin": 0.05}, {"part": "F", "count": 1, "distances_Å": {"Nb–F": 2.003}, "Hirshfeld_charge_e": -0.37, "Hirshfeld_spin": 0.06}, {"part": "NHtBu", "count": 1, "distances_Å": {"Nb–N": 1.976}, "Hirshfeld_charge_e": -0.32, "Hirshfeld_spin": 0.06}], "angles_degrees": {"F–Nb–F": [89, 90, 91, 135, 178], "F–Nb–N": [86, 96, 112, 113]}, "zero_point_energy_eV": 3.976, "atoms_Å": "Nb 0.000 0.000 0.000; F 0.046 1.906 -0.200; F -0.736 -1.208 1.293; F 1.725 0.053 1.004; F -1.753 -0.028 -0.967; C -0.450 -2.567 -2.531; C 0.628 -1.487 -2.720; C 1.867 -2.110 -3.380; C 0.079 -0.365 -3.617; N 1.012 -0.937 -1.415; H -1.331 -2.128 -2.040; H -0.761 -2.998 -3.500; H -0.065 -3.378 -1.892; H 2.277 -2.917 -2.749; H 1.620 -2.537 -4.367; H 2.653 -1.349 -3.522; H -0.795 0.097 -3.136; H -0.223 -0.754 -4.606; H 0.847 0.412 -3.762; H 1.992 -1.082 -1.199"}}], "run_times": ["ωB97X-D3(BJ) relaxations of a neutral species, with its vibrations, and its single points in four functionals and with spin–orbit coupling, and its ions at that structure, its Hartree–Fock orbitals and its dipole in small fields, in PySCF (20 atoms): 1,127 s on 16 vCPUs (Intel Xeon).", "search over the ions' shapes, conformers and spins, with the learned potential OrbMol-v2, 3 runs (5 to 20 atoms): 22 to 124 s each on 4 vCPUs (AMD EPYC, Intel Xeon).", "ωB97X-D3(BJ) relaxations of a cation, with its vibrations, and its single points in four functionals and with spin–orbit coupling, in PySCF (20 atoms): 1,466 s on 16 vCPUs (AMD EPYC).", "ωB97X-D3(BJ) relaxations of an anion, with its vibrations, and its single points in four functionals and with spin–orbit coupling, in PySCF (20 atoms): 3,355 s on 16 vCPUs (Intel Xeon).", "search over shapes, conformers and spins, with the learned potential OrbMol-v2 (19 atoms): 40 s on 4 vCPUs (AMD EPYC).", "ωB97X-D3(BJ) relaxations of a neutral species, with its vibrations, and its single points in four functionals and with spin–orbit coupling, in PySCF (19 atoms): 1,727 s on 8 vCPUs (AMD EPYC).", "ωB97X-D3(BJ) relaxations of a neutral species, with its vibrations, and its single points in four functionals and with spin–orbit coupling, and its ions at that structure, its Hartree–Fock orbitals and its dipole in small fields, in PySCF, 3 runs (1 to 15 atoms): 14 to 925 s each on 4 vCPUs (AMD EPYC).", "ωB97X-D3(BJ) relaxations of a cation, with its vibrations, and its single points in four functionals and with spin–orbit coupling, in PySCF, 3 runs (1 to 15 atoms): 10 to 662 s each on 4 vCPUs (AMD EPYC).", "ωB97X-D3(BJ) relaxations of an anion, with its vibrations, and its single points in four functionals and with spin–orbit coupling, in PySCF, 3 runs (1 to 15 atoms): 13 to 918 s each on 4 vCPUs (AMD EPYC)."]}